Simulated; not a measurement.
{"formula": "Ca2Ir12P7", "space_group": "P-3", "property": "orbital make-up of the electronic states", "method": {"name": "r²SCAN, with Löwdin's projections of the states", "program": "our DFT code", "known_error": "In our tests on 61 crystals, our DFT code and VASP agreed within 0.05 eV on a centre and 1 point on a share nine times in ten, but another choice of orbitals often changes a share by 10 to 60% of itself, and typically moves a centre by 0.1 eV, or by 0.3 for an early metal's d and 0.7 for a metal's p."}, "notes": ["Our DFT code projects the states on free atoms' orbitals, made orthogonal by Löwdin's method, and our own script averages over energy, so counts and shares are approximate.", "A shell's centre is the mean energy of the middle 80% of its filled states, over all its element's atoms, and its marks are the means around their 10% and 90% points. Its count includes its share of the bonds, so a formally empty shell has one too.", "Energies are from the Fermi level, and states are counted down to −12 eV, or −17 for P 3p. A shell may have gaps between its marks, so its centre is a mean and needn't be a level. Weight in a distant band can pull a mark far out, and the centre too.", "Densities of states are of both spins, and are converged to about 5%, except beside narrow peaks and in dips. Those at the Fermi level are averaged over about 0.1 eV, so beside a steep edge they take in its tail.", "The rest of the states lies in shells that aren't named, such as most elements' outer s, or in no orbital, as between the atoms. Most metals' empty p shells aren't projected on, so their neighbours' counts and shares take in part of that weight.", "The empty d shell of Ca is projected on for the shares, and not for the counts.", "The d shell of Ca is wide enough to take in part of the neighbours' states, so its weight at the Fermi level can be too high.", "These states are calculated without spin–orbit coupling, which would split Ir 5d."], "caution": "The crystal's structure or ground state is in some doubt; see the notes after the results.", "structure": {"cell": {"a": 9.517, "c": 3.93}, "sites": [["Ca", "2d", "1/3", "2/3", 0.2476], ["Ir", "6g", 0.066, 0.4494, 0.7515], ["Ir", "6g", 0.1033, 0.2604, 0.257], ["P", "1a", 0, 0, 0], ["P", "6g", 0.125, 0.7143, 0.743]], "relaxed_in": "r²SCAN", "starting_structure": "a calculated one from the Materials Project"}, "values": {"filled_shells": {"Ir 5d": {"electrons_per_atom": 7.9, "centre_eV": -3.84, "lower_mark_eV": -7.0, "upper_mark_eV": -1.5}, "P 3p": {"electrons_per_atom": 3.5, "centre_eV": -6.37, "lower_mark_eV": -8.6, "upper_mark_eV": -2.3}}, "states_at_the_fermi_level_per_eV_per_atom": 0.51, "mean_states_per_eV_per_atom_in_ranges_from_the_fermi_level": {"−1.5 to 0 eV": 0.35, "−0.3 to 0 eV": 0.41, "0 to 0.3 eV": 0.46, "0 to 1.5 eV": 0.42}, "shares_at_the_fermi_level_percent": {"Ir 5d": 75, "P 3p": 13, "Ca 3d": 4, "the rest": 9}, "states_at_the_fermi_level_per_eV_per_atom_of_its_element": {"Ca 3d": 0.2, "Ir 5d": 0.66, "P 3p": 0.2}}, "ground_state": {"method": "r²SCAN", "program": "our DFT code", "energy_above_hull_meV_per_atom": 25, "magnetic_order": "none"}, "notes_on_the_results": {"notes": ["Within 1.5 eV of the Fermi level the density of states, per eV and atom and averaged over about 0.1 eV, is highest (0.59) at the lower end of that range. Within 1.5 eV of the Fermi level it is lowest (0.14) at −0.40 eV.", "The remaining notes are on the crystal's structure and ground state.", "Learned potentials relaxed some other structures of this formula and put them higher, and DFT didn't calculate them, so one may still be lower."]}, "run_times": {"this_property": ["Our DFT code, r²SCAN single point with density of states, 2 runs (21 atoms, 225 k-points, 1,088-point k-mesh for the density of states): 59 to 67 s each on 16 vCPUs (AMD EPYC).", "Of these, the runs added for the analysis of the shells (methods run: r²SCAN) used 16 vCPU-minutes.", "Of these, the runs added for the analysis of the Fermi level (methods run: r²SCAN) used 18 vCPU-minutes.", "A calculation may also rest on runs that weren't added for it."]}}